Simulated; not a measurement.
{"title": "Diffusion of Mo through CsCl-type RuSi, by Ru vacancies", "series": ["Guests in CsCl-type RuSi, on the Ru site", "Mo in silicides, on a metal's site"], "method": "Plane-wave PAW DFT in our DFT code, in a neutral periodic cell of the ideal crystal, of fixed size, at 0 K, with no zero-point energy or spin–orbit coupling. The learned potential PET-OMat-S 1.0 proposed starting structures, and gives none of the values. r²SCAN relaxed them with quicker settings: a 2×2×2 k-mesh, a smearing of 0.2 eV, coarser grids, larger cores for a host's late metals, and plane waves that fade out around 390 eV. r²SCAN's energies are single points at those structures, on a 6×6×6 mesh (interpolated from a coarser one) with that cutoff at 450 eV and a search for lower electronic and magnetic states, and are extrapolated from a smearing of 0.1 eV to none. PBEsol, RPBE and optB86b-vdW gave single points on the coarse mesh, with spin only where r²SCAN has moments and with those structures stretched to each one's own lattice, and take r²SCAN's correction for the mesh.", "search": "The potential found 7 forms and tried 36 paths between them. r²SCAN then made 8 relaxations, screened the saddles that could matter by single points, and made 2 climbing-image elastic bands, from bent starts. No saddle's vibrations were calculated. The search allows one vacancy, within 5.3 Å of the guest, and at most one host atom on a wrong site, so it leaves out clusters of vacancies. This is diffusion through the perfect lattice, while in a real film grain boundaries are often much faster.", "definitions": "The migration barrier is the highest saddle of the lowest path found on which the guest can travel without end, over the defect's lowest form. The pair has to travel as a whole, so the vacancy must also get round the guest, or leave it and come back. A binding energy is positive where the two attract. The activation energies are the highest saddle over the lone guest on its site, with and without the cost of making the vacancy, and hold at low temperature while few guests are paired. But where a vacancy costs less than the binding energy, most guests on these sites are paired in equilibrium, so the one with equilibrium vacancies counts from the pair, and equals the migration barrier. Clusters aren't allowed for. A guest that prefers another sort of site has to pay that difference too. A removed host atom goes to a reservoir at either of two limits. Each is where the host meets that pure element (hexagonal close-packed Ru; diamond-cubic Si) or, if that comes first, where the other element's vacancies cost nothing. Each method has its own limits, which are named as in r²SCAN. These are outer bounds, which ignore antisites, the host's other compounds and any that the guest would form. A relaxation volume is by how much the defect would swell a free crystal, and directions are on the conventional cell's three axes.", "known_errors": "Against measurements, the main method's activation energies with equilibrium vacancies, taken at a pure element's chemical potential or midway between the two and not at these records' narrower limits, were 51% off on average (2.25 eV, and at worst 101% too high, for Mo in MoSi₂) for 10 cases in TiC, ZrC, NbC, NiAl, MoSi₂, TiSi₂, CoSi₂ and TiN, and 9 were too high. That misses our mark for the values. The other functionals erred alike. The cell's size and the search's limits explain a part. The rest, which wasn't tested, is probably that real samples are off stoichiometry, and diffuse by clusters of defects or along boundaries. So diffusion in a real film may be many decades faster. The barrier wasn't checked apart from the other terms. In tests, a final mesh 1.6 times as dense moved 9 barriers by 0.01 eV on average (0.4% of their size, and 0.03 eV at most), and 21 vacancies' formation energies by 0.03 eV on average (1.4% of their size, and 0.13 eV at most). Cells of twice the size moved 14 barriers by 0.09 eV on average (3.0% of their size, and 0.39 eV at most), and 12 vacancies' formation energies by 0.07 eV on average (2.3% of their size, and 0.29 eV at most). VASP in our DFT code's place moved 7 barriers by 0.01 eV on average (0.3% of their size, and 0.02 eV at most), and 4 vacancies' formation energies by 0.01 eV on average (0.3% of their size, and 0.02 eV at most). The search can miss a lower path or form. Of 53 routes that a test searched again, twice as hard and with other potentials, 4 ended with a saddle or a resting form over 0.1 eV lower, and 2 with one that much higher, by up to 23% of the barrier. Binding energies are less sure in proportion. The denser mesh moved 7 of them by 0.03 eV on average (9% of their size, and 0.06 eV at most), and the larger cells moved 10 by 0.04 eV (10%, and 0.14 eV at most).", "doubts": ["Some of these results are doubtful; see the notes after them."], "host": {"name": "CsCl-type RuSi", "structure": "CsCl type", "space_group": "Pm-3m (221)", "r²SCAN lattice constants, Å": [2.914, 2.914, 2.914], "r²SCAN bulk modulus, GPa": 279, "supercell": "108 sites, at least 12.36 Å from their images", "formation energy, eV per atom": {"r²SCAN": -0.65, "PBEsol": -0.71, "RPBE": -0.6, "optB86b-vdW": -0.59}, "r²SCAN mean Bader charges, e": {"Ru": -0.78, "Si": 0.78}, "r²SCAN chemical potentials, in eV from the pure elements'": {"Si-rich": {"Ru": -1.3, "Si": 0.0}}}, "values": {"migration barrier, eV": {"r²SCAN": 3.63, "PBEsol": 3.56, "RPBE": 3.17, "optB86b-vdW": 3.33}, "vacancy's formation energy, eV": {"against pure Ru": {"r²SCAN": 1.98, "PBEsol": 2.03, "RPBE": 1.86, "optB86b-vdW": 1.89}, "Ru-rich (where Si vacancies cost nothing)": {"PBEsol": 1.52, "RPBE": 1.13, "optB86b-vdW": 1.31}, "Si-rich": {"r²SCAN": 0.68, "PBEsol": 0.6, "RPBE": 0.66, "optB86b-vdW": 0.71}}, "activation energy with equilibrium vacancies, eV": {"Ru-rich (where Si vacancies cost nothing)": {"r²SCAN": 4.74, "PBEsol": 5.23, "RPBE": 4.44, "optB86b-vdW": 4.78}, "Si-rich": {"r²SCAN": 4.47, "PBEsol": 4.31, "RPBE": 3.97, "optB86b-vdW": 4.18}}, "binding energy of the lowest pair, eV": {"r²SCAN": -0.16, "PBEsol": -0.15, "RPBE": -0.14, "optB86b-vdW": -0.14}, "activation energy at a fixed concentration of vacancies, eV": {"r²SCAN": 3.79, "PBEsol": 3.71, "RPBE": 3.31, "optB86b-vdW": 3.47}, "r²SCAN binding energy of a pair 5.05 Å apart, eV": -0.22, "the path's highest hop that moves the guest": {"in which": "the guest moves 2.95 Å", "its top over the lowest pair, eV": {"r²SCAN": 3.51, "PBEsol": 3.39, "RPBE": 3.1, "optB86b-vdW": 3.25}}, "directions": "That barrier is for travel in all three dimensions."}, "rates": {"about": "Each is log₁₀ of a rate in s⁻¹, as ν exp(−E/kT) with that functional's energy. ν is 4.3 THz, the frequency in a sine-shaped well of the limiting hop's r²SCAN height, length and mass. That leaves out the entropy and the number of equivalent hops, which can add two or more decades, and an error of 0.1 eV is 0.75 decades at 400 °C.", "one pair's passages over the highest saddle": {"100 °C": {"r²SCAN": -36.4, "PBEsol": -35.4, "RPBE": -30.1, "optB86b-vdW": -32.3}, "400 °C": {"r²SCAN": -14.5, "PBEsol": -14.0, "RPBE": -11.1, "optB86b-vdW": -12.3}, "800 °C": {"r²SCAN": -4.4, "PBEsol": -4.1, "RPBE": -2.2, "optB86b-vdW": -3.0}}}, "the lowest form, in r²SCAN": {"form": "The guest is on a site of Ru, 0.04 Å from its centre. Empty site: Ru (4.1 Å from the guest).", "guest's nearest atoms' distances, Å": {"Si": [2.52, 2.52, 2.52, 2.52, 2.53, 2.53, 2.54, 2.54], "Ru": [2.96, 2.96, 2.97, 2.97, 2.99, 2.99]}, "guest's Bader charge, e": 0.05, "guest's Bader volume, Å³": 13.8, "guest's moment, μB": 0.0, "relaxation volume, Å³": -3.5, "atoms around the guest (x y z from it, Å)": "Si -1.47 1.46 1.42; Si -1.47 -1.46 1.42; Si 1.43 1.46 -1.47; Si 1.43 -1.46 -1.47; Si 1.50 1.39 1.50; Si 1.50 -1.39 1.50; Si -1.48 1.44 -1.47; Si -1.48 -1.44 -1.47; Ru 2.96 0.00 -0.03; Ru -0.03 0.00 2.96; Ru -0.03 -2.97 -0.03; Ru -0.03 2.97 -0.03; Ru -2.99 0.00 -0.03; Ru -0.03 0.00 -2.99"}, "the highest saddle, in r²SCAN": {"on a hop in which": "an atom of Ru moves 2.93 Å", "that atom's nearest atoms' distances, Å": {"Si": [2.3, 2.3, 2.32, 2.32]}, "guest's nearest atoms' distances, Å": {"Si": [2.49, 2.49, 2.49, 2.49, 2.56, 2.56, 2.57, 2.57], "Ru": [2.94, 2.99, 2.99, 2.99, 3.02, 3.16]}, "guest's Bader charge, e": 0.05, "guest's Bader volume, Å³": 14.1, "guest's moment, μB": 0.0, "relaxation volume, Å³": 4.6, "atoms around the guest (x y z from it, Å)": "Si 1.43 -1.40 -1.48; Si 1.43 1.40 -1.48; Si 1.19 1.65 1.44; Si 1.19 -1.65 1.44; Si -1.52 1.44 -1.47; Si -1.52 -1.44 -1.47; Si -1.55 -1.47 1.42; Si -1.55 1.47 1.42; Ru -0.03 0.00 2.94; Ru -0.09 0.00 -2.99; Ru -0.10 -2.99 -0.02; Ru -0.10 2.99 -0.02; Ru -3.02 0.00 -0.04; Ru 2.82 0.00 1.44"}, "path": {"about": "Energies here are r²SCAN's with the quicker settings, over form A, which is the lowest with the final ones. These hops can be repeated without end, and each round advances the guest by 1.68 Å along [1 1 -1] on average.", "forms": {"A": {"energy, eV": 0.0, "form": "The guest is on a site of Ru, 0.04 Å from its centre. Empty site: Ru (4.1 Å from the guest)."}, "B": {"energy, eV": 0.23, "form": "The guest is on a site of Ru, 0.02 Å from its centre. Empty site: Ru (2.9 Å from the guest)."}}, "hops": [{"from": "A", "to": "B", "in which": "an atom of Ru moves 2.93 Å", "top, eV": 3.35}, {"from": "B", "to": "B", "in which": "the guest moves 2.95 Å", "top, eV": 3.21}, {"from": "B", "to": "A", "in which": "an atom of Ru moves 2.93 Å", "top, eV": 3.35}]}, "notes_on_the_results": {"doubts": ["In r²SCAN the guest and a vacancy on the Ru sites still repel by 0.22 eV when 5.05 Å apart. If that comes from the cell's size, that site's solution, binding and activation energies are off by up to as much.", "A host atom's hop limits the path, and atoms can take wrong sites well under its top. Cycles with two host atoms on wrong sites weren't tried, so the barrier is an upper bound."]}, "run_times": ["r²SCAN relaxation of the perfect supercell, in our DFT code (108 atoms): 90 s on 16 vCPUs (Intel Xeon).", "r²SCAN single points at the full cutoff, on the fine mesh with a search for lower electronic states, and on the coarse mesh, in our DFT code, 7 runs (107 to 108 atoms): 40 to 54 s each on one H100.", "single points in PBEsol, RPBE, optB86b-vdW, in our DFT code, 4 runs (107 to 108 atoms): 10 to 21 s each on one H100.", "relaxations of a reference crystal or molecule in each functional, in our DFT code, 8 runs (1 to 8 atoms): 5 to 13 s each on 8 vCPUs (AMD EPYC).", "a search for forms and paths with the learned potential PET-OMat-S 1.0, which only proposes structures (107 atoms): 602 s on 8 vCPUs (AMD EPYC).", "a stretch of the search for the lowest path, which is many r²SCAN relaxations and elastic bands, in our DFT code (107 atoms): 67 s on one H100.", "a search for single sites' forms with the learned potential PET-OMat-S 1.0, which only proposes structures, 2 runs (107 to 108 atoms): 41 to 286 s each on 4 vCPUs (Intel Xeon).", "r²SCAN relaxations of one site, in our DFT code, 2 runs (107 to 108 atoms): 37 to 90 s each on 8 vCPUs (AMD EPYC)."]}